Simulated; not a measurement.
{"formula": "C9H7ClO2", "space_group": "P2_1/c", "property": "orbital make-up of the electronic states", "method": {"name": "r²SCAN+rVV10, with Löwdin's projections of the states", "program": "our DFT code", "known_error": "In our tests on 61 crystals, our DFT code and VASP agreed within 0.05 eV on a centre and 1 point on a share nine times in ten, but another choice of orbitals often changes a share by 10 to 60% of itself, and typically moves a centre by 0.1 eV, or by 0.3 for an early metal's d and 0.7 for a metal's p."}, "notes": ["Our DFT code projects the states on free atoms' orbitals, made orthogonal by Löwdin's method, and our own script averages over energy, so counts and shares are approximate.", "A shell's centre is the mean energy of the middle 80% of its filled states, over all its element's atoms, and its marks are the means around their 10% and 90% points. Its count includes its share of the bonds, so a formally empty shell has one too.", "What a shell has below the lowest energy that is counted, as in the 2s bands of N, O and F, is left out, so its count can be short.", "Energies are from the valence-band top, and states are counted down to −12 eV. A shell may have gaps between its marks, so its centre is a mean and needn't be a level. Weight in a distant band can pull a mark far out, and the centre too.", "The shares of the highest filled and the lowest empty state are means over any states that are degenerate with them. Those within 0.3 eV can differ, since a flatter band nearby can outweigh that state.", "The rest of the states lies in shells that aren't named, such as most elements' outer s, or in no orbital, as between the atoms.", "The remaining notes are on the crystal's structure and ground state.", "In a crystal of molecules, the gap in r²SCAN+rVV10 was typically 35 to 45% narrower than by G₀W₀ in our tests."], "structure": {"cell": {"a": 5.566, "b": 11.186, "c": 11.699, "beta": 99.58}, "sites": [["C", "4e", 0.0303, 0.1778, 0.2225], ["C", "4e", 0.047, 0.185, 0.3576], ["C", "4e", 0.1489, 0.0501, 0.2346], ["C", "4e", 0.1655, 0.0575, 0.3693], ["C", "4e", 0.2896, 0.2323, 0.2343], ["C", "4e", 0.3055, 0.2413, 0.3705], ["C", "4e", 0.3901, 0.1498, 0.9354], ["C", "4e", 0.4091, 0.1067, 0.2456], ["C", "4e", 0.4258, 0.1142, 0.3801], ["H", "4e", 0.094, 0.7193, 0.0973], ["H", "4e", 0.0856, 0.526, 0.6803], ["H", "4e", 0.1231, 0.7061, 0.342], ["H", "4e", 0.1143, 0.514, 0.9236], ["H", "4e", 0.3262, 0.553, 0.5161], ["H", "4e", 0.4145, 0.5916, 0.0568], ["H", "4e", 0.4457, 0.5772, 0.2995], ["O", "4e", 0.2484, 0.0773, 0.9676], ["O", "4e", 0.3722, 0.6349, 0.5495], ["Cl", "4e", 0.3733, 0.1505, 0.6483]], "relaxed_in": "r²SCAN+rVV10", "starting_structure": "a measured one from the Crystallography Open Database"}, "values": {"filled_shells": {"C 2p": {"electrons_per_atom": 2.6, "centre_eV": -3.61, "lower_mark_eV": -7.9, "upper_mark_eV": -0.4}, "H 1s": {"electrons_per_atom": 0.7, "centre_eV": -5.72, "lower_mark_eV": -8.8, "upper_mark_eV": -0.6}, "O 2p": {"electrons_per_atom": 4.7, "centre_eV": -3.91, "lower_mark_eV": -8.4, "upper_mark_eV": -1.0}, "Cl 3p": {"electrons_per_atom": 5.1, "centre_eV": -2.42, "lower_mark_eV": -6.1, "upper_mark_eV": -0.3}}, "shares_within_0.3_eV_of_the_valence_band_top_percent": {"C 2p": 58, "Cl 3p": 16, "O 2p": 14, "H 1s": 8, "the rest": 4}, "shares_within_0.3_eV_of_the_conduction_band_bottom_percent": {"C 2p": 58, "O 2p": 27, "Cl 3p": 2, "H 1s": 1, "the rest": 14}, "shares_of_the_highest_filled_state_percent": {"C 2p": 54, "O 2p": 27, "H 1s": 7, "Cl 3p": 7, "the rest": 4}, "shares_of_the_lowest_empty_state_percent": {"C 2p": 58, "O 2p": 25, "H 1s": 1, "Cl 3p": 1, "the rest": 15}}, "ground_state": {"method": "r²SCAN+rVV10", "program": "our DFT code", "energy_above_hull_meV_per_atom": 480, "magnetic_order": "none"}, "notes_on_the_results": {"notes": ["The remaining notes are on the crystal's structure and ground state.", "Its volume ends 6% smaller than in the measured structure from which it began. The calculation leaves out thermal and zero-point expansion."]}, "run_times": {"this_property": ["Our DFT code, r²SCAN+rVV10 single point with density of states (76 atoms, 45 k-points, 250-point k-mesh for the density of states): 1.9 min on 16 vCPUs (AMD EPYC)."]}}